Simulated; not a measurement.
{"formula": "Sc4HfN5", "space_group": "Immm", "property": "vacancy", "of": {"defect": "N vacancy", "site": ["N", "4j", 0.5, 0, 0.2998], "charge": 0}, "method": {"name": "r²SCAN supercell, relaxed in a fixed cell", "program": "dft", "known_error": "In 25 pure metals the vacancy's energy was 0.3 eV from the measured one on average and up to 1.1 eV off; no alloy or metallic compound was checked, and of magnetic compounds only two oxides, whose O vacancies were 0.3 and 0.9 eV too high."}, "notes": ["It is in a supercell of 60 atoms that repeats every 9.5 Å.", "In the compound the chemical potential of N is at most its element's, and wherever it is lower, the vacancy costs less by as much.", "An element's sites are numbered in the order in which the structure lists them.", "The values leave out spin–orbit coupling."], "structure": {"cell": {"a": 3.184, "b": 4.491, "c": 15.931}, "sites": [["Sc", "4i", 0, 0, 0.2014], ["Sc", "4i", 0, 0, 0.3979], ["Hf", "2a", 0, 0, 0], ["N", "2d", 0.5, 0, 0.5], ["N", "4j", 0.5, 0, 0.0974], ["N", "4j", 0.5, 0, 0.2998]], "relaxed_in": "r²SCAN", "starting_structure": "a calculated one from the Alexandria database"}, "values": {"formation_energy_with_its_atom_put_in_its_element_eV": 4.41, "the_same_with_no_atom_moved_eV": 4.89, "element_as": "N₂ molecules", "change_of_net_moment_muB": 0.0}, "ground_state": {"method": "r²SCAN", "program": "dft", "energy_above_hull_meV_per_atom": 6, "magnetic_order": "none"}, "notes_on_the_results": {"notes": ["Of the sites that DFT relaxed, the cheapest is N3. The energy with no atom moved is rough, since it adds the gain by relaxing as found on the relaxation's coarser k-points.", "Relaxing moves the nearest atoms: 6 Sc by 0.09 Å outwards.", "The final run's finer k-points raised the vacancy's energy by 0.08 eV, which is included. A learned potential (PET-OMat) gave DFT its first guesses, and found no other low minimum by pushing the atoms around this vacancy. Also relaxed: N1, 0.11 eV higher (its largest move is Hf's 0.12 Å); N2, 0.16 eV higher (its largest move is Sc's 0.09 Å). Part of that comparison is only on the relaxation's coarser k-points."]}, "run_times": {"this_property": ["The learned potential PET-OMat, relaxations of a supercell with a vacancy (59 atoms, 3 defect positions): 29 s on 16 vCPUs (AMD EPYC).", "r²SCAN relaxation in a fixed cell, 4 runs (3×3×3 k-mesh, 4 steps): from 27 s to 58 s (both of those: 59 atoms) on 16 vCPUs (AMD EPYC), summing to 2.9 min.", "r²SCAN single point, 12 runs: from 23 s (59 atoms, 3×3×3 k-mesh) to 3.8 min (59 atoms, 216 k-points) on 16 vCPUs (AMD EPYC), summing to 14 min.", "r²SCAN single point (10 atoms, 162 k-points): 12 s on 4 vCPUs (AMD EPYC).", "Together these used 4.7 vCPU-hours.", "Its runs, timed or not, include those on the perfect crystal, but not any shared ones behind its element's energy."]}}